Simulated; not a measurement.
{"formula": "Cu2HfSe3", "space_group": "C2/m", "property": "point defect", "of": {"defect": "As on Se's site", "site": ["Se", "4i", 0.2459, 0, 0.2153]}, "method": {"name": "r²SCAN supercell at one k-point, searched from several starting structures in PBEsol, corrected for its size, and set against HSE06's band edges", "program": "VASP 6.6.1, with our DFT code for the band edges and the permittivity, and pydefect 0.10.1 for the correction", "known_error": "Twenty-four acceptors' levels were 0.26 eV from measured ones on average, and mostly too deep; formation energies were 0.5 eV off for Schottky and Frenkel pairs, nearly all in halides, and a like calculation of neutral oxygen vacancies was 0.8 eV off."}, "notes": ["Only the nearest neighbours are listed, so longer bonds may be left out.", "The remaining notes are on the crystal's structure and ground state.", "r²SCAN puts Cu's and Ag's filled d levels too high, so such a compound's gap is typically 0.6 to 1.1 eV too narrow, and can close."], "values": {"host_band_gap_eV": 1.27, "stable_charges": [0, -1], "transition_levels": [{"charges": "0/-1", "above_valence_band_eV": 0.04, "below_conduction_band_eV": 1.23, "kind": "shallow acceptor"}], "formation_energy_with_fermi_level_at_valence_band_top_eV": {"0": 1.26, "-1": 1.3}, "formation_energy_with_fermi_level_in_mid_gap_eV": 0.66, "growth_for_these_energies": {"favours_the_defect": "most", "chemical_potentials_from_elements_at_0_K_eV": {"As": -0.04, "Se": -0.48}, "in_equilibrium_with": ["elemental Cu", "solid HfSe₂ from the Materials Project", "solid CuAsSe from the Materials Project"]}}, "structure": {"cell": {"a": 19.151, "b": 3.855, "c": 6.842, "beta": 96.83}, "sites": [["Cu", "4i", 0.045, 0, 0.1596], ["Cu", "4i", 0.2906, 0, 0.5587], ["Hf", "4i", 0.3524, 0, 0.9525], ["Se", "4i", 0.0848, 0, 0.8328], ["Se", "4i", 0.2459, 0, 0.2153], ["Se", "4i", 0.4161, 0, 0.6451]], "relaxed_in": "r²SCAN", "starting_structure": "a calculated one, made by putting other elements into a structure from the Materials Project or the Crystallography Open Database and relaxing it with the learned potential PET-OMat"}, "ground_state": {"method": "r²SCAN", "program": "our DFT code", "energy_above_hull_meV_per_atom": 0, "magnetic_order": "none"}, "notes_on_the_results": {"notes": ["Charges from +1 to −1 were calculated, in a supercell of 48 atoms whose images lie 10.3 Å apart. There, at one mean-value k-point, away from Γ, VASP relaxed ten defect structures with PBEsol, and then, with r²SCAN, the best at each charge that the defect held. A relaxation stops, often at its first step in the second functional, once it is predicted to gain under 4 meV more in the first or 8 meV in the second, and that gain is counted. One that runs out of steps may have up to 50 meV left. The size correction (after Kumagai and Oba) uses a static permittivity of 10 to 22 by axis. Of three sites it is on the one that is lowest at a charge of −1, by 0.60 and 0.79 eV in PBEsol. Its other charges were started only there, and on another site its levels may differ.", "Aligned by the mean electrostatic potential, HSE06's valence-band top lies 0.42 eV below r²SCAN's, and its conduction-band bottom 0.10 eV above r²SCAN's, whose gap is 0.75 eV with the supercell's settings. These values leave out spin–orbit coupling, which narrows the ground state's gap by 0.04 eV. Unless it is said below, a deep level stays put while those edges move, so its depth changes by that edge's shift.", "The level (0/−1) is shallow: no deeper state of its hole was found by a search that began in PBEsol, and a hydrogen-like model with a calculated band mass of 0.56 free-electron masses binds it by roughly 0.04 eV.", "At a charge of −1, it has 3 Cu at 2.39 to 2.53 Å and 3 Hf at 2.79 Å, where Se had 3 Cu at 2.40 to 2.62 Å and 3 Hf at 2.84 to 2.87 Å."]}, "run_times": {"this_property": ["Our DFT code, r²SCAN single point (12 atoms, 36 k-points): 31 s on 4 vCPUs (Intel Xeon).", "Our DFT code, HSE06 single point with band energies (12 atoms, 64 k-points, bands at 3 k-points): 5.1 min on 16 vCPUs (Intel Xeon).", "Our DFT code, r²SCAN single point with band energies (12 atoms, 100 k-points, bands at 4 k-points): 23 s on 4 vCPUs (Intel Xeon).", "Our DFT code, r²SCAN DFPT Γ-point phonons, permittivity and Born charges with their ground state (12 atoms, 135 k-points, 600-point k-mesh for the density and further k-points of its own for the field's response): 11 min on 16 vCPUs (Intel Xeon).", "pydefect, finite-size charge corrections, 9 runs: 2 s each on 4 vCPUs (AMD EPYC), summing to 18 s.", "Its runs, timed or not, include those on the perfect crystal, and any on an element, but not those behind its hull of competing phases."]}}